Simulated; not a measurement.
{"formula": "Y3NiAl3Si2", "space_group": "P-62m", "property": "plasma frequency and Fermi velocity", "method": {"name": "r²SCAN", "program": "The DFT code and BoltzTraP2 26.3.1", "known_error": "In our tests on 28 metals, its plasma frequencies missed the measured ones by 13% in the median and were mostly too high, most of all in the magnets Fe and FeSn, at 1.7 and 2.6 times the measured."}, "notes": ["BoltzTraP2 interpolated the bands from 126 irreducible k-points. The sums over the Fermi surface are at 300 K, without spin–orbit coupling. The plasma frequency is Drude's, unscreened. All electrons are taken to have one mean free path λ, which isn't calculated. Correlations that make electrons heavier are left out."], "values": {"plasma_frequency_eV": 3.15, "rms_fermi_velocity_1e5_m_per_s": 4.39, "resistivity_times_mean_free_path_1e-16_ohm_m2": 23.4, "lowest_plasma_frequency_eV": 2.73, "highest_plasma_frequency_eV": 3.34, "resistivity_times_mean_free_path_along_best_axis_1e-16_ohm_m2": 20.5, "resistivity_times_mean_free_path_along_worst_axis_1e-16_ohm_m2": 32.8}, "structure": {"cell": {"a": 6.848, "c": 4.17}, "sites": [["Y", "3f", 0.4066, 0, 0], ["Ni", "1a", 0, 0, 0], ["Al", "3g", 0.7685, 0, 0.5], ["Si", "2d", "1/3", "2/3", 0.5]], "relaxed_in": "r²SCAN", "starting_structure": "a calculated one from the Open Quantum Materials Database"}, "ground_state": {"method": "r²SCAN", "program": "dft", "energy_above_hull_meV_per_atom": 0, "magnetic_order": "none"}, "notes_on_the_results": {"notes": ["The plasma frequency is 3.34 eV in the ab plane and 2.73 along c, with a root mean square of 3.15. On their own k-mesh, these sums have 0.37 states per eV and atom at the Fermi level.", "The resistivity times λ is 20.5 × 10⁻¹⁶ Ω m² in the ab plane and 32.8 along c, with a harmonic mean of 23.4."]}, "run_times": {"this_property": ["r²SCAN single point with band energies (9 atoms, 360 k-points, bands at 48 k-points): 16 s on 4 vCPUs (AMD EPYC).", "r²SCAN single point with band energies, 2 runs (9 atoms, 360 k-points): 12 s (bands at 126 k-points) and 17 s (bands at 320 k-points) on 16 vCPUs (AMD EPYC).", "BoltzTraP2, band interpolation and Boltzmann transport, 2 runs (9 atoms, 5 bands): 6 s (126 irreducible k-points) and 8 s (48 irreducible k-points) on 4 vCPUs (AMD EPYC).", "Together these used 9.7 vCPU-minutes."]}}